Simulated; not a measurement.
{"formula": "RaMoN3", "space_group": "C2/m", "property": "relaxed structure and formation energy", "method": {"name": "r²SCAN", "program": "dft", "known_error": "On compounds other than oxides and halides in our tests, it missed measured formation enthalpies by 0.06 eV per atom and volumes by 1.6% on average."}, "notes": ["A learned potential took the relaxation's first steps, and DFT finished it. No distortion of lower symmetry was looked for, except any that an order of spins or orbitals brings, so the crystal may be unstable against one.", "The values with spin–orbit coupling rest on a further run, with no atom moved. All the others leave it out.", "The hull is built from a list of measured and predicted phases of these elements, in the same method. Most of those were relaxed by a learned potential and then loosely by DFT, which in a few left the potential's cell as it was.", "In our tests the cohesive energies of 22 transition metals missed by 0.4 eV per atom on average, and a compound carries its elements' errors in proportion.", "A label such as N1 counts that element's sites, in the structure's order.", "The formation energy is relative to bcc Ra, bcc Mo and N₂ molecules.", "Our list of phases has no other structure of this formula, so none was compared.", "Nearly all the compounds of Ra from which the hull is built are copies of like elements' compounds, so a missing competing phase is likelier than usual.", "Radium has no stable isotope, so this crystal is radioactive."], "values": {"formation_energy_eV_per_atom": -0.633, "energy_above_hull_meV_per_atom": 37, "cohesive_energy_eV_per_atom": 4.93, "band_gap_eV": 0.75, "gap_is_direct": false, "least_direct_gap_eV": 0.78, "density_g_per_cm3": 6.92, "volume_Å3_per_atom": 17.46, "magnetic_order": "none", "formation_energy_with_spin_orbit_eV_per_atom": -0.633, "band_gap_with_spin_orbit_eV": 0.74, "least_direct_gap_with_spin_orbit_eV": 0.78, "dimensions_of_bonding": 3, "is_polar": false, "nearest_neighbours_Å": {"N–N": 1.31, "Mo–N": 1.77, "Ra–N": 2.76}, "neighbours": {"Ra": "8 N at 2.76 to 3.30 Å", "Mo": "5 N at 1.77 to 2.08 Å and 2 Mo at 3.18 Å [MoN₅ square pyramid]", "N1": "3 Mo (1 at 2.00 and 2 at 2.08 Å) and 1 Ra at 2.79 Å", "N2": "1 Mo at 1.77 Å and 3 Ra (2 at 2.76 and 1 at 3.30 Å)", "N3": "1 N at 1.31 Å, 1 Mo at 1.93 Å (N–N–Mo 153°) and 2 Ra at 2.93 Å"}, "shortest_distances_of_other_pairs_Å": {"Ra–Mo": 3.77, "Ra–Ra": 3.95}, "lowest_mixture_of_other_formulas": [{"formula": "Ra5Mo2N7", "space_group": "P-1", "share_of_atoms": 0.56, "formation_energy_eV_per_atom": -0.911, "structure_is_by_analogy": true}, {"formula": "Mo5N6", "space_group": "P6_3/mcm", "share_of_atoms": 0.264, "formation_energy_eV_per_atom": -0.595, "structure_is_by_analogy": true}, {"formula": "N2", "space_group": "Pa-3", "share_of_atoms": 0.176, "formation_energy_eV_per_atom": -0.016, "structure_is_from": "the Materials Project"}], "energy_above_that_mixture_meV_per_atom": 37}, "structure": {"cell": {"a": 13.611, "b": 3.954, "c": 6.719, "beta": 105.02}, "sites": [["Ra", "4i", 0.1036, 0, 0.3184], ["Mo", "4i", 0.3376, 0, 0.1164], ["N", "4i", 0.1883, 0, 0.9814], ["N", "4i", 0.3525, 0, 0.3856], ["N", "4i", 0.4698, 0, 0.0621]], "relaxed_in": "r²SCAN", "before_relaxation": {"source": "a guess, made by putting other elements into another crystal's structure, with its cell estimated from like compounds, by learned potentials and a fit to DFT's volumes", "space_group": "C2/m", "cell": {"a": 13.762, "b": 4.117, "c": 6.596, "beta": 107.48}, "sites": [["Ra", "4i", 0.1, 0, 0.3203], ["Mo", "4i", 0.3356, 0, 0.1102], ["N", "4i", 0.1849, 0, 0.972], ["N", "4i", 0.3659, 0, 0.3885], ["N", "4i", 0.4603, 0, 0.0291]]}}, "notes_on_the_results": {"notes": ["Through its 8 N, Ra shares faces with 3 Ra, edges with 4 Ra and 3 Mo, and corners with 4 Mo. Through its 5 N, Mo shares edges with 3 Ra and 2 Mo, and corners with 4 Ra and 2 Mo (Mo–N–Mo 143°).", "The relaxed crystal is itself among the listed phases, one built by analogy with a form of CaMoN₃.", "No moments survive from a start with parallel spins.", "The band gap is indirect, from a point near k = (0.27, 0, −0.09) to a point near k = (0.6, 0, 0.2). The least direct gap lies at a point near k = (0.33, 0, −0.05). Here k is in the reciprocal axes of the conventional cell.", "At its size, the gap in r²SCAN is typically 20 to 40% too narrow, by our tests, and can be under half the real one."]}, "run_times": {"relaxation_and_ground_state": ["The learned potential PET-MAD, first guess at the structure, which DFT may not use (10 atoms): 15 s on 4 vCPUs (AMD EPYC).", "r²SCAN single point, 4 runs (10 atoms): from 18 s (80 k-points) to 52 s (72 k-points, spin-polarised) on 4 vCPUs (Intel Xeon), summing to 2.3 min.", "r²SCAN relaxation (10 atoms, 120 k-points, 14 steps): 61 s on 16 vCPUs (Intel Xeon).", "r²SCAN single point with band energies (10 atoms, 135 k-points, bands at 227 k-points): 26 s on 16 vCPUs (Intel Xeon).", "r²SCAN single point with band energies (10 atoms, 135 k-points, bands at 36 k-points): 27 s on 4 vCPUs (Intel Xeon).", "r²SCAN+SOC single point with band energies (10 atoms, 80 k-points, bands at 13 k-points): 38 s on 16 vCPUs (Intel Xeon).", "Together these used 45 vCPU-minutes."]}}